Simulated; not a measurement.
{"formula": "ZnPdF6", "space_group": "R-3", "property": "point defect", "of": {"defect": "Tb on Pd's site"}, "method": {"name": "HSE06 supercell at one k-point, with the atoms held where r²SCAN left them after a search in PBEsol, and corrected for its size, with the 4f electrons of Tb held in the core, as many as Tb³⁺ has", "program": "VASP 6.6.1, with our DFT code for the band gap and the permittivities, and pydefect 0.10.1 for the correction", "known_error": "This sort of defect wasn't checked systematically, but donors' levels deeper than 0.1 eV were 0.3 eV from measured ones on average, and anion vacancies' 0.5 eV; any level at which the 4f shell of Tb gains or loses an electron is missing, and so is any charge that needs one; it binds localised holes less deeply than our study in r²SCAN, by up to 2 eV in the widest gaps."}, "notes": ["Charges from +1 to −1 were calculated, in a supercell of 64 atoms whose images lie 9.9 Å apart. There, at one mean-value k-point, away from Γ, VASP relaxed eight defect structures with PBEsol, and then, with r²SCAN, the best at each charge that the defect held. A relaxation stops, often at its first step in the second functional, once it is predicted to gain under 4 meV more in the first or 8 meV in the second, and that gain is counted. One that runs out of steps may have up to 50 meV left. The size correction (after Kumagai and Oba) uses a static permittivity of 6.0 to 7.0 by axis.", "The 4f electrons of Tb are held in the core, so any band edge, level or trapping that they would bring is left out.", "Only the nearest neighbours are listed, so longer bonds may be left out.", "In such a compound of Pd, HSE06's gap may be too wide as well as too narrow, and the levels' depths err with it.", "The remaining notes are on the crystal's structure and ground state.", "In our tests on compounds of Rh, Ir, Pd, Pt or Au with oxygen or a halogen, the gap in r²SCAN was typically 30 to 50% narrower than HSE06's, which may itself be too wide."], "caution": "Some of these results are doubtful; see the notes after them.", "values": {"host_band_gap_eV": 3.87, "stable_charges": [0, -1], "further_charges_may_be_stable": true, "transition_levels": [{"charges": "0/-1", "above_valence_band_eV": null, "below_conduction_band_eV": null}]}, "structure": {"cell": {"a": 4.954, "c": 13.646}, "sites": [["Zn", "3a", 0, 0, 0], ["Pd", "3b", 0, 0, 0.5], ["F", "18f", 0.0102, 0.3594, 0.2485]], "relaxed_in": "r²SCAN", "starting_structure": "a measured one from the Crystallography Open Database"}, "ground_state": {"method": "r²SCAN", "program": "our DFT code", "energy_above_hull_meV_per_atom": 0, "magnetic_order": "none"}, "notes_on_the_results": {"notes": ["VASP then ran HSE06 on two of the defect's structures and on the perfect cell, with the atoms held. Those are the states that were stable in r²SCAN or might become so, and the hybrid hasn't tested any other charge. The valence-band top is the perfect cell's highest level, moved by r²SCAN's step from its k-point to the true top, and the gap of 3.9 eV is HSE06's by our DFT code.", "As the Fermi level rises through the gap, the defect's charge goes from 0 to −1. (0/−1) isn't settled: at a charge of 0, the study in r²SCAN, with self-interaction taken out, traps its hole, and the hybrid binds it less than that study does, and by under 0.6 eV if at all, on a structure from that study. It isn't known whether the defect can turn positive.", "Counting from the valence-band top, the study from r²SCAN's energies, in the same gap, has (0/−1) at 1.13 eV. That study's energy at a charge of 0 isn't plain r²SCAN's, whose self-interaction tends to spread a carrier. The trapped hole's energy is taken from its orbital, as calculated in the same structure without that carrier.", "At a charge of −1, it has 6 F at 2.15 Å, where Pd had 6 F at 1.92 Å.", "With self-interaction taken out, the study in r²SCAN traps a hole 1.13 eV from the valence-band top, at a charge of 0. Methods can differ by half an eV or more on such a carrier, even on one structure.", "These further numbers aren't settled. A state at a charge of 0 isn't counted, since a carrier is bound less than in r²SCAN with its self-interaction taken out. If it is counted, then by HSE06's own states, at 0 and −1, (0/−1) lies 0.59 eV above the valence-band top.", "No starting structure put a second hole into the first one's distortion, so a state with two may lie lower than any here, which would deepen its level or add one."]}, "run_times": {"this_property": ["Our DFT code, r²SCAN single point (8 atoms, 100 k-points): 5 s on 4 vCPUs (AMD EPYC).", "Our DFT code, HSE06 single point with band energies (8 atoms, 100 k-points, bands at 1 k-point): 22 s on 16 vCPUs (AMD EPYC).", "Our DFT code, r²SCAN single point with band energies (8 atoms, 6×6×6 k-mesh, bands at 4 k-points): 6 s on 4 vCPUs (AMD EPYC).", "Our DFT code, r²SCAN DFPT Γ-point phonons, permittivity and Born charges with their ground state (8 atoms, 196 k-points, further k-points of its own for the field's response): 17 s on 16 vCPUs (AMD EPYC).", "pydefect, finite-size charge corrections, 14 runs: 2 to 4 s each on 4 vCPUs, summing to 35 s.", "Its runs, timed or not, include those on the perfect crystal, and the semilocal search for the defect's structures."]}}